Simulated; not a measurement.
{"formula": "Ta2Co3Ir3", "space_group": "Pmmm", "property": "Mössbauer parameters", "of": {"nucleus": "193Ir"}, "method": {"name": "r²SCAN", "program": "dft", "known_error": "These runs use the DFT code's usual PAW data, as the ground state did."}, "notes": ["The hyperfine field rests on the calculated magnetic order, leaves out its orbital and dipolar parts, which can be as large, and isn't given as a value. It has hardly been tested at this nucleus, and may be several times off.", "Spin–orbit coupling is left out, which can move the gradients at and beside Ta and Ir. In our tests it moved some heavy elements' by next to nothing, and Bi's in Bi₂Se₃ by over half.", "The gradients are those of the magnetic state, whose order, uneven filling of the orbitals or slight distortion can give a site a gradient or an asymmetry that the structure's symmetry forbids.", "The remaining notes are on the crystal's structure and ground state.", "r²SCAN puts the magnetic metals Cr, Fe and Co too low in energy beside many of their compounds, so one that has been made can seem unstable, most of all where that element is among its competing phases.", "r²SCAN can give a metal moments that are too large, or that the real one lacks, and can choose the wrong order."], "caution": "Some of these results are doubtful; see the notes after them.", "values": {"sites": {"Ir1": {"isomer_shift_mm_per_s": 0.97, "quadrupole_splitting_mm_per_s": 1.45, "Vzz_1e21_V_per_m2": 9.19, "asymmetry": 0.4, "Vzz_axis": "along c", "contact_hyperfine_field_T": null}, "Ir2": {"isomer_shift_mm_per_s": 1.31, "quadrupole_splitting_mm_per_s": -0.97, "Vzz_1e21_V_per_m2": -6.17, "asymmetry": 0.29, "Vzz_axis": "along a", "contact_hyperfine_field_T": null}, "Ir3": {"isomer_shift_mm_per_s": 0.98, "quadrupole_splitting_mm_per_s": 1.58, "Vzz_1e21_V_per_m2": 10.2, "asymmetry": 0.04, "Vzz_axis": "along c", "contact_hyperfine_field_T": null}}, "mean_isomer_shift_mm_per_s": 1.09}, "structure": {"cell": {"a": 3.807, "b": 3.829, "c": 7.468}, "sites": [["Ta", "2q", 0, 0, 0.244], ["Co", "1b", 0.5, 0, 0], ["Co", "2t", 0.5, 0.5, 0.2467], ["Ir", "1d", 0.5, 0, 0.5], ["Ir", "1e", 0, 0.5, 0], ["Ir", "1g", 0, 0.5, 0.5]], "relaxed_in": "r²SCAN", "starting_structure": "a calculated one from the Alexandria database"}, "ground_state": {"method": "r²SCAN", "program": "dft", "energy_above_hull_meV_per_atom": 20, "magnetic_order": "antiferromagnetic"}, "notes_on_the_results": {"notes": ["The parameters are for atoms at rest. Velocities are for the γ ray of 73 keV. The splitting has the sign of eQVzz, for the ground level's tabulated quadrupole moment Q of +751 mb (Stone, IAEA, INDC(NDS)-0833, 2021). A site's number counts its element's sites in the structure's order.", "At Ir1 the calculation gives a contact hyperfine field of zero.", "At Ir2 the calculation gives a contact hyperfine field of size 70.6 T.", "At Ir3, a coarser mesh of k-points changes the quadrupole splitting by 0.08 mm/s.", "At Ir3 the calculation gives a contact hyperfine field of zero.", "By Löwdin's projections in the DFT code, Ir1's d orbitals hold 7.96 electrons, and dxy + dx²−y² − (dxz + dyz)/2 − dz² is −0.06, with z along the axis of Vzz; Ir2's d orbitals hold 7.99 electrons, and dxy + dx²−y² − (dxz + dyz)/2 − dz² is −0.07, with z along the axis of Vzz; Ir3's d orbitals hold 7.96 electrons, and dxy + dx²−y² − (dxz + dyz)/2 − dz² is −0.07, with z along the axis of Vzz. These counts move charge from anions to cations, so they compare only between sites with like neighbours, and to about 0.03 electron. A positive imbalance makes Vzz more positive, but uneven p orbitals, which aren't counted, often outweigh it.", "The isomer shift is against Ir metal, from the density at the nucleus by a straight line that is fitted to the measured shifts of 7 sites. So few sites make the known error itself unsure, and five of them are complex ions, which we calculated in salts of our own choice."]}, "run_times": {"this_property": ["r²SCAN single point with electric field gradients (16 atoms, 864 k-points, spin-polarised): 12 min on 16 vCPUs (Intel Xeon).", "r²SCAN single point with electric field gradients on a coarser k-mesh as a check (16 atoms, 392 k-points, spin-polarised): 51 s on 16 vCPUs (Intel Xeon).", "r²SCAN single point (16 atoms, 400 k-points, spin-polarised): 65 s on 16 vCPUs (AMD EPYC).", "Together these used 3.7 vCPU-hours."]}}